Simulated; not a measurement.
{"formula": "C4H4CdN10", "space_group": "Pbcn", "property": "refractive index and optical absorption", "method": {"name": "r²SCAN+rVV10 by independent particles, moved to HSE06's gap, without excitons, local fields, phonons or spin–orbit coupling", "program": "dft", "known_error": "In our tests on 54 crystals with direct gaps over 1.2 eV, it missed the refractive index measured below the gap by 3% on average, while Abbe numbers were about a quarter too high, and absorption near the edge was often only half the measured."}, "notes": ["Local fields, which are strong in a molecule or a molecular ion, would lower the index most along its bonds, and can halve the birefringence.", "The onsets share the error of HSE06's gap. In our tests on 150 semiconductors to which it gave 1 to 4 eV, HSE06 missed the measured gap by 0.3 eV on average, and was up to about 1 eV too narrow in ionic ones.", "The remaining notes are on the crystal's structure and ground state.", "The gap in r²SCAN+rVV10 is typically 20 to 30% too narrow, by our tests."], "values": {"refractive_index_at_long_wavelengths": 2.33, "electronic_permittivity": 5.45, "refractive_index_at_589_nm": 5.56, "refractive_index_at_589_nm_by_polarisation": {"along a": 6.03, "along b": 3.68, "along c": 6.56}, "birefringence_at_long_wavelengths": 0.136, "birefringence_at_589_nm": 2.877, "abbe_number": null, "onset_of_direct_absorption_at_1_per_μm_eV": 1.77, "onset_above_band_gap_eV": 0.01, "onset_of_direct_absorption_at_10_per_μm_eV": 1.95, "direct_absorption_at_589_nm_per_μm": 75, "efficiency_of_an_ideal_solar_cell_0.5_μm_thick_by_direct_absorption_percent": 27.2}, "structure": {"cell": {"a": 7.619, "b": 11.062, "c": 9.328}, "sites": [["Cd", "4c", 0, 0.138, 0.25], ["C", "8d", 0.1346, 0.0946, 0.5992], ["C", "8d", 0.2125, 0.3927, 0.2852], ["N", "8d", 0.0269, 0.0549, 0.4927], ["N", "8d", 0.1219, 0.4149, 0.407], ["N", "8d", 0.1931, 0.027, 0.7111], ["N", "8d", 0.1903, 0.2092, 0.6018], ["N", "8d", 0.2116, 0.2819, 0.2214], ["H", "8d", 0.126, 0.3459, 0.4808], ["H", "8d", 0.1427, 0.4973, 0.4501]], "relaxed_in": "r²SCAN+rVV10", "starting_structure": "a measured one from the Crystallography Open Database"}, "ground_state": {"method": "r²SCAN+rVV10", "program": "dft", "energy_above_hull_meV_per_atom": 155, "magnetic_order": "none"}, "notes_on_the_results": {"notes": ["Every transition is moved up by 0.56 eV, which makes the least direct gap 1.76 eV, as in HSE06. That is also its band gap.", "The transition across r²SCAN+rVV10's least direct gap, at Γ, is weak: its Kane energy 2|p|²/m is 0.27 eV, as a mean over polarisations (0.00 along a, 0.81 along b and 0.00 along c). The first transition at that point whose mean Kane energy is 1 eV or more lies 0.40 eV higher.", "Some polarisation reaches 1 per μm at 1.76 eV, and at 1.99 eV all of them do, a spread of 0.23 eV. By axis, it is first reached at 1.95 eV along a, 1.76 eV along b and 1.99 eV along c.", "Up to 9 eV, the mean ε₂, smoothed by 0.1 eV, has 6 peaks, of which the lowest in energy and the most prominent are 23 at 2.1 eV, 0.71 at 4.1 eV, 1.7 at 5.4 eV and 2.3 at 6.7 eV.", "Light of 589 nm lies above the direct gap, so the index there is the real part of a complex one, which we haven't tested and which can change fast with the wavelength. The mean index doesn't rise from 656 nm to 486, where it is 3.87 and 0.00, so it has no Abbe number.", "Sunlight (AM1.5G) offers 20.8 mA/cm² above the band gap of 1.76 eV, of which a film 500 nm thick on a mirror, with no reflection at its front, absorbs 20.2. With only the radiative loss of a perfect absorber with that gap, a film's efficiency would be 27.2%."]}, "run_times": {"this_property": ["HSE06 single point with band energies (76 atoms, 18 k-points, bands at 6 k-points): 43 s on 32 vCPUs (AMD EPYC).", "r²SCAN+rVV10 single point with independent-particle optics (76 atoms, 24 k-points, 12-point k-mesh for the optics, 367 bands, k·p interpolation between the k-points): 55 s on 16 vCPUs (AMD EPYC).", "r²SCAN+rVV10 single point with independent-particle optics (76 atoms, 24 k-points, 1 k-point for the optics, 91 empty bands): 38 s on 16 vCPUs (AMD EPYC).", "Together these used 48 vCPU-minutes."]}}